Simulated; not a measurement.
{"formula": "LaCu3Cr4O12", "space_group": "Im-3", "property": "band gap and magnetic moments under pressure", "method": {"name": "r²SCAN+U (U = 1 eV on Cr), from cells of slightly less and more volume with the shape and atoms relaxed, at 0 K", "program": "dft", "known_error": "In our tests of r²SCAN on nine mostly stiff crystals without moments, the gap's dE/d ln V was on average 1.0 eV from the measured one and its dE/dP 7 meV per GPa, though a soft crystal's error per GPa can be many times that, and those tests say nothing of a magnet's slopes."}, "notes": ["The remaining notes are on the crystal's structure and ground state.", "In our tests on oxides, the gap in r²SCAN with a U missed measured ones by 0.5 eV on average, and was about as often too wide as too narrow.", "r²SCAN+U can choose the wrong magnetic order, or give one to a crystal that really has none."], "caution": "Some of these results are doubtful; see the notes after them.", "structure": {"cell": {"a": 7.319}, "sites": [["La", "2a", 0, 0, 0], ["Cu", "6b", 0, 0.5, 0.5], ["Cr", "8c", 0.25, 0.25, 0.25], ["O", "24g", 0, 0.1731, 0.3109]], "relaxed_in": "r²SCAN+U (U = 1 eV on Cr)", "starting_structure": "a calculated one from the Open Quantum Materials Database"}, "values": {"gap_slope_with_pressure_meV_per_GPa": -3.2, "gap_slope_with_log_volume_eV": 0.71, "least_direct_gap_slope_with_log_volume_eV": null, "log_moment_slope_with_log_volume": 0.45, "hydrostatic_bulk_modulus_GPa": 223}, "ground_state": {"method": "r²SCAN+U", "program": "dft", "energy_above_hull_meV_per_atom": 0, "band_gap_eV": 0.65, "magnetic_order": "antiferromagnetic"}, "notes_on_the_results": {"notes": ["With 2% less and more volume (steps of 0.02 in ln V), and the shape and atoms relaxed, in the same magnetic order, the pressure changes by +4.66 and −4.26 GPa, which is a bulk modulus of 223 GPa.", "The r²SCAN+U gap changes by −14 meV when squeezed and by +14 meV when stretched, so dE/d ln V is 0.71 eV and dE/dP is −3.2 meV per GPa.", "The least direct gap changes by −9 meV when squeezed and by −3 meV when stretched. Those make no single slope. The squeezed side alone gives a dE/d ln V of 0.45 eV and the stretched side −0.14, and neither counts as a result.", "The integral of the spin density's size, which is 0.56 μB per atom, changes by −0.90% when squeezed and by +0.90% when stretched, so d ln m/d ln V is 0.45.", "A slope of under 1 eV in the volume is within the method's error, so even its sign is unsure."]}, "run_times": {"this_property": ["r²SCAN+U relaxation in a fixed cell, 3 runs (40 atoms, 5×5×5 k-mesh, spin-polarised): from 23 s (1 step) to 37 s (3 steps) on 16 vCPUs (AMD EPYC), summing to 92 s.", "r²SCAN+U single point with band energies, 3 runs (40 atoms, 5×5×5 k-mesh, bands at 19 k-points, spin-polarised): 32 to 34 s each on 16 vCPUs (AMD EPYC), summing to 98 s.", "Together these used 51 vCPU-minutes."]}}